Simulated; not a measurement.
{"formula": "Ca4BiSbS", "space_group": "I4mm", "property": "band gap under pressure", "method": {"name": "r²SCAN+rVV10, from cells of slightly less and more volume with the shape and atoms relaxed, at 0 K", "program": "dft", "known_error": "In our tests of r²SCAN on nine mostly stiff crystals without moments, the gap's dE/d ln V was on average 1.0 eV from the measured one and its dE/dP 7 meV per GPa, though a soft crystal's error per GPa can be many times that."}, "notes": ["The slopes leave out spin–orbit coupling, which can change them.", "The remaining notes are on the crystal's structure and ground state.", "Without spin–orbit coupling, the gap in r²SCAN+rVV10 of a compound of Pb, Bi or Po can be far wider than the real one, as it is in PbTe and Bi₂Te₃.", "With spin–orbit coupling a gap in r²SCAN+rVV10 is usually too narrow, so it needn't be nearer the real one than the gap without."], "structure": {"cell": {"a": 5.139, "c": 16.438}, "sites": [["Ca", "2a", 0, 0, 0], ["Ca", "2a", 0, 0, 0.3494], ["Ca", "4b", 0, 0.5, 0.1721], ["Bi", "2a", 0, 0, 0.8096], ["Sb", "2a", 0, 0, 0.539], ["S", "2a", 0, 0, 0.1741]], "relaxed_in": "r²SCAN+rVV10", "starting_structure": "a calculated one from the Open Quantum Materials Database"}, "values": {"gap_slope_with_pressure_meV_per_GPa": -30.8, "gap_slope_with_log_volume_eV": 1.31, "least_direct_gap_slope_with_log_volume_eV": 2.1, "hydrostatic_bulk_modulus_GPa": 42.6}, "ground_state": {"method": "r²SCAN+rVV10", "program": "dft", "energy_above_hull_meV_per_atom": 81, "band_gap_eV": 1.1, "band_gap_with_spin_orbit_eV": 0.79, "magnetic_order": "none"}, "notes_on_the_results": {"notes": ["With 2% less and more volume (steps of 0.02 in ln V), and the shape and atoms relaxed, the pressure changes by +0.89 and −0.82 GPa, which is a bulk modulus of 42.6 GPa. Each 1% of volume changes a by 0.35% and c by 0.31%.", "The r²SCAN+rVV10 gap changes by −27 meV when squeezed and by +25 meV when stretched, so dE/d ln V is 1.31 eV and dE/dP is −30.8 meV per GPa.", "The least direct gap changes by −43 meV when squeezed and by +41 meV when stretched, so its dE/d ln V is 2.10 eV and its dE/dP is −49.3 meV per GPa."]}, "run_times": {"this_property": ["r²SCAN+rVV10 relaxation in a fixed cell, 5 runs (7 atoms, 200 k-points): from 7 s (2 steps) to 14 s (3 steps) on 16 vCPUs (AMD EPYC), summing to 49 s.", "r²SCAN+rVV10 single point with band energies, 3 runs (7 atoms, 75 k-points, bands at 29 k-points): 11 to 12 s each on 4 vCPUs (AMD EPYC), summing to 35 s.", "Together these used 15 vCPU-minutes."]}}